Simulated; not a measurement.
{"formula": "Rb2TlMn2Cl7", "space_group": "I4/mmm", "property": "relaxed structure and formation energy", "method": {"name": "r²SCAN+U+rVV10 (U = 1.7 eV on Mn)", "program": "our DFT code", "known_error": "On oxides and halides with a U in our tests, it missed measured formation enthalpies by 0.03 eV per atom and volumes by 2% on average. Its competing phases and elements may have used any of our builds. Put on one zero, their energies agreed within 0.13 meV per atom in nine of ten, but about one magnetic run in fifty ended in another state."}, "notes": ["A learned potential took the relaxation's first steps, and DFT finished it. No distortion of lower symmetry was looked for, except any that an order of spins or orbitals brings, so the crystal may be unstable against one.", "The values with spin–orbit coupling rest on a further run, with no atom moved and the spins started along c. All the others leave it out. In our tests on six compounds, our DFT code and VASP differed by 0.01 eV per atom on average in the coupling's effect on the formation energy.", "The hull is built from a list of measured and predicted phases of these elements, in the same method. Most of those were relaxed by a learned potential and then loosely by DFT, which in a few left the potential's cell as it was.", "The energies of the metals with a U, and of O₂, F₂ and Cl₂, each have a shift that is fitted to measured formation enthalpies.", "A label such as Cl1 counts that element's sites, in the structure's order.", "The formation energy is relative to bcc Rb, hcp Tl, Mn's fitted energy and Cl₂'s fitted energy.", "Our list of phases has no other structure of this formula, so none was compared.", "Its gap is called direct or indirect in the zone of the magnetic cell, which is twice as large as the crystal's primitive cell and folds its bands.", "In our tests on five chlorides and bromides, the gap in r²SCAN with a U was up to 1.5 eV too narrow.", "With spin–orbit coupling a gap in r²SCAN+U+rVV10 is usually too narrow, so it needn't be nearer the real one than the gap without.", "r²SCAN+U+rVV10 can choose the wrong magnetic order, or give one to a crystal that really has none."], "structure": {"cell": {"a": 5.003, "c": 25.943}, "sites": [["Rb", "4e", 0, 0, 0.1812], ["Tl", "2a", 0, 0, 0], ["Mn", "4e", 0, 0, 0.4022], ["Cl", "2b", 0, 0, 0.5], ["Cl", "4e", 0, 0, 0.306], ["Cl", "8g", 0, 0.5, 0.0938]], "relaxed_in": "r²SCAN+U+rVV10 (U = 1.7 eV on Mn)", "before_relaxation": {"source": "a calculated one from the Alexandria database", "space_group": "I4/mmm", "cell": {"a": 5.09, "c": 26.356}, "sites": [["Rb", "4e", 0, 0, 0.1814], ["Tl", "2a", 0, 0, 0], ["Mn", "4e", 0, 0, 0.4024], ["Cl", "2b", 0, 0, 0.5], ["Cl", "4e", 0, 0, 0.3078], ["Cl", "8g", 0, 0.5, 0.0942]]}}, "values": {"formation_energy_eV_per_atom": -1.796, "energy_above_hull_meV_per_atom": 8, "band_gap_eV": 4.64, "gap_is_direct": false, "least_direct_gap_eV": 4.68, "density_g_per_cm3": 3.75, "volume_Å3_per_atom": 27.05, "magnetic_order": "antiferromagnetic", "kind_of_order_is_decided_in_this_method": true, "net_moment_μB_per_formula_unit": 0.0, "formation_energy_with_spin_orbit_eV_per_atom": -1.779, "band_gap_with_spin_orbit_eV": 4.22, "dimensions_of_bonding": 3, "is_polar": false, "nearest_neighbours_Å": {"Mn–Cl": 2.5, "Rb–Cl": 3.24, "Tl–Cl": 3.49}, "neighbours": {"Rb": "9 Cl (1 at 3.24, 4 at 3.38 and 4 at 3.55 Å)", "Tl": "12 Cl (8 at 3.49 and 4 at 3.54 Å) [TlCl₁₂ cuboctahedron]", "Mn": "6 Cl (5 at 2.50 and 1 at 2.54 Å) [MnCl₆ octahedron]", "Cl1": "2 Mn at 2.54 Å (180° apart) and 4 Tl at 3.54 Å", "Cl2": "1 Mn at 2.50 Å and 5 Rb (1 at 3.24 and 4 at 3.55 Å)", "Cl3": "2 Mn at 2.50 Å (175° apart), 2 Rb at 3.38 Å and 2 Tl at 3.49 Å"}, "lowest_mixture_of_other_formulas": [{"formula": "Rb4Mn3Cl10", "space_group": "I4/mmm", "share_of_atoms": 0.708, "formation_energy_eV_per_atom": -1.975, "structure_is_from": "Alexandria"}, {"formula": "TlMnCl3", "space_group": "Pnma", "share_of_atoms": 0.208, "formation_energy_eV_per_atom": -1.48, "structure_is_from": "the Materials Project"}, {"formula": "TlCl", "space_group": "Pm-3m", "share_of_atoms": 0.083, "formation_energy_eV_per_atom": -1.158, "structure_is_from": "the Materials Project"}], "energy_above_that_mixture_meV_per_atom": 8}, "notes_on_the_results": {"notes": ["Through its 12 Cl, Tl shares faces with 4 Tl and 8 Mn, and corners with 4 Tl. Through its 6 Cl, Mn shares faces with 4 Tl, and corners with 5 Mn (Mn–Cl–Mn 175 to 180°). That count leaves out Rb.", "Occupations of the d shells' natural orbitals, out of 1 for each spin, with U = 1.7 eV on Mn: Mn, majority 1.00 × 3, 0.99 × 2 and minority 0.10 × 2, 0.03 × 3."]}, "run_times": {"relaxation_and_ground_state": ["The learned potential PET-OMat, first guess at the structure, which DFT may not use (12 atoms): 9 s on 4 vCPUs (AMD EPYC).", "Our DFT code, r²SCAN+U+rVV10 single point, 7 runs (spin-polarised): from 12 s (12 atoms, 25 k-points, light settings) to 34 s (24 atoms, 16 k-points, light settings) on 4 vCPUs (Intel Xeon), summing to 2.1 min.", "Our DFT code, r²SCAN+U+rVV10 single point, 4 runs (24 atoms, spin-polarised, light settings): from 4 s (16 k-points) to 14 s (32 k-points) on 16 vCPUs, summing to 37 s.", "Our DFT code, r²SCAN+U+rVV10 relaxation, 3 runs (spin-polarised): from 5 s (12 atoms, 25 k-points, 6 steps) to 30 s (24 atoms, 64 k-points, 4 steps) on 16 vCPUs, summing to 44 s.", "Our DFT code, r²SCAN+U+rVV10 single point with band energies, 3 runs (24 atoms, spin-polarised): from 27 s (15 k-points, bands at 14 k-points) to 55 s (64 k-points, bands at 35 k-points) on 16 vCPUs, summing to 1.9 min.", "Our DFT code, r²SCAN+U+rVV10+SOC single point with band energies, 2 runs (24 atoms, 15 k-points): 63 s (bands at 14 k-points) and 65 s (with a search for the band edges over many further k-points) on 16 vCPUs (Intel Xeon).", "Together these used 95 vCPU-minutes."]}}